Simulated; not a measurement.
{"formula": "ZrVSi", "space_group": "P4/nmm", "property": "vacancy", "of": {"defect": "V vacancy", "charge": 0}, "method": {"name": "r²SCAN supercell, relaxed in a fixed cell", "program": "dft", "known_error": "In 25 pure metals the vacancy's energy was 0.3 eV from the measured one on average and up to 1.1 eV off; no alloy or metallic compound was checked, and of magnetic compounds only two oxides, whose O vacancies were 0.3 and 0.9 eV too high."}, "notes": ["It is in an antiferromagnetic supercell of 96 atoms that repeats every 10.4 Å.", "In the compound the chemical potential of V is at most its element's, and wherever it is lower, the vacancy costs less by as much."], "caution": "The crystal's structure or ground state is in some doubt; see the notes after the results.", "structure": {"origin_choice": 2, "cell": {"a": 3.678, "c": 7.233}, "sites": [["Zr", "2c", 0.25, 0.25, 0.3591], ["V", "2a", 0.75, 0.25, 0], ["Si", "2c", 0.25, 0.25, 0.756]], "relaxed_in": "r²SCAN", "starting_structure": "a measured one from the Crystallography Open Database"}, "values": {"formation_energy_with_its_atom_put_in_its_element_eV": 3.01, "the_same_with_no_atom_moved_eV": 3.04, "element_as": "bcc V (space group Im-3m)", "change_of_net_moment_muB": 1.3}, "ground_state": {"method": "r²SCAN", "program": "dft", "energy_above_hull_meV_per_atom": 0, "magnetic_order": "antiferromagnetic", "kind_of_order_is_decided_in_this_method": false}, "notes_on_the_results": {"notes": ["Relaxing moves the nearest atoms: 4 Si by under 0.01 Å; 4 V by 0.02 Å inwards.", "A learned potential (PET-OMat) gave DFT its first guess, and found no other low minimum by pushing the atoms around this vacancy.", "The remaining notes are on the crystal's structure and ground state.", "The magnetic order is undecided, since the lowest states are too close to rank with confidence. Only some starts reach its moments, and DFT often gives such a metal moments that the real one lacks, so this one's may not be real."]}, "run_times": {"this_property": ["The learned potential PET-OMat, relaxations of a supercell with a vacancy (95 atoms, 1 defect position): 60 s on 16 vCPUs (AMD EPYC).", "r²SCAN relaxation in a fixed cell, 3 runs (18 k-points, spin-polarised, 4 steps): from 2.3 min (95 atoms) to 8.0 min (96 atoms) on 16 vCPUs (AMD EPYC), summing to 14 min.", "r²SCAN single point, 3 runs (spin-polarised): from 22 s (12 atoms, 768 k-points) to 9.3 min (95 atoms, 96 k-points) on 16 vCPUs (AMD EPYC), summing to 13 min.", "r²SCAN single point, 2 runs (12 atoms, 144 k-points, spin-polarised): 35 to 39 s each on 4 vCPUs (AMD EPYC).", "Together these used 7.5 vCPU-hours.", "Its runs, timed or not, include those on the perfect crystal, but not any shared ones behind its element's energy."]}}